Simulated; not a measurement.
{"material": "PtBi on 3C-SiC(001)", "family": "contacts to silicon carbide", "design": {"semiconductor": "3C-SiC", "face": "(001)", "contact": "PtBi"}, "name": "PtBi on 3C-SiC(001)", "semiconductor": "3C-SiC", "semiconductor_face": "(001)", "contact": "PtBi", "contact_structure": "relaxed from COD 9008911", "contact_space_group": "P6_3/mmc", "spin": "none, so any magnetic order is left out", "terminating_element": null, "segregated_element": null, "method": "Periodic cells of alternating semiconductor and contact, each with two interfaces and its own orientation of the contact, which takes the strain. The learned potential PET-MAD chose each cell's endings and arrangement. Our DFT code then relaxed all but the semiconductor's middle in r²SCAN (PAW, 480 eV). A barrier joins r²SCAN's Fermi level to the bulk's HSE06 band edges through the electrostatic potential in that middle, with spin–orbit coupling in the valence edge. It and the interface energy are means of the cell's two interfaces. The interface energy is against the bulk semiconductor and the strained contact, whose strain energy is the learned potential's, at the chemical potentials given, which are in the middle of any range that is left free, and against the pure element for any added atoms. That with no reservoir has each cell at the potentials that favour it least, of those that the two crystals allow. A relaxation has settled once its forces are under 0.12 eV/Å and the next step promises under 0.03 eV, or once they are under 0.35 eV/Å and two steps have gained under 0.03 eV.", "check_against_measurements": {"summary": "This method failed its comparison with measurements on such contacts. Against 8 published barriers of cleanly laid or reacted contacts on bare 6H-SiC, it was 0.39 eV off (root mean square), and 0.18 eV too high on average. Seven more, on oxygen-covered 3C-SiC, were 0.71 eV too low. Over all 15, the difference between two contacts was 0.51 eV off, which is worse than the 0.41 eV of predicting none, and had the right sign in only 12 of 23 pairs that differ by 0.2 eV or more. Most compounds, and interface energies, are unchecked. The calculated gaps are 0.11 to 0.14 eV under the measured ones in Hara's thesis (Kyoto University). So these values are this method's, and aren't known to be a real contact's.", "properties": {}}, "notes": ["with one cell, the barrier is that of the arrangement found, and another search could give a different one", "every interface is clean and at 0 K; the search lets the outer 3 to 4 Å of each crystal mix, which for a reactive metal can take up most or all of the contact, as that may be only 11 Å thick", "the search is short and can miss the lowest arrangement, and the barriers have no image lowering or band bending", "the k-mesh is shifted to leave out the zone's centre, so states at a band's very edge aren't sampled; a negative barrier means that the Fermi level lies in the band, and its size is rough", "VASP supplied the band edges' small steps from the k-mesh to the true extrema, and the spin–orbit shift"], "electron_barrier_eV": 0.79, "hole_barrier_eV": 1.44, "hse06_band_gap_eV": 2.22, "interface_energy_J_per_m2": 0.57, "interface_energy_with_no_reservoir_J_per_m2": 1.06, "values_are": "means over the cells", "cells_without_a_result": 0, "barrier_standard_error_eV": 0.27, "barrier_standard_error_is": "from the 0.27 eV by which such a contact's cells usually scatter", "chemical_potentials_against_the_elements_eV": {"Si": -0.36, "C": -0.36, "Pt": -0.28, "Bi": -0.28}, "cells": [{"contact_face": "(10-11)", "contact_strains_percent": [-0.5, -2.8], "area_angstrom2": 56.9, "formula": "C60Bi16Pt21Si66", "electron_barrier_eV": 0.79, "hole_barrier_eV": 1.44, "interface_energy_J_per_m2": 0.57, "rough_electron_barriers_at_the_semiconductors_upper_and_lower_faces_from_the_field_in_its_middle_eV": [0.85, 0.72], "k_mesh": [4, 4, 1], "largest_force_eV_per_angstrom": 0.1, "relaxation_settled": true, "thickest_mixed_layer_angstrom": 0.0, "contact_atoms": 37, "contact_atoms_over_3.6_angstrom_from_the_semiconductors": 25, "structure_from_the_learned_potential": {"lattice_angstrom": [[3.079, 6.157, 0.0], [-6.157, 6.157, 0.0], [2.118, 1.992, 38.634]], "species": ["Pt", "Pt", "Bi", "Bi", "Bi", "Bi", "Pt", "Pt", "Pt", "Pt", "Pt", "Pt", "Si", "Si", "Si", "Si", "Si", "Si", "C", "C", "C", "C", "C", "C", "Si", "Si", "Si", "Si", "Si", "Si", "C", "C", "C", "C", "C", "C", "Si", "Si", "Si", "Si", "Si", "Si", "C", "C", "C", "C", "C", "C", "Si", "Si", "Si", "Si", "Si", "Si", "C", "C", "C", "C", "C", "C", "Si", "Si", "Si", "Si", "Si", "Si", "C", "C", "C", "C", "C", "C", "Si", "Si", "Si", "Si", "Si", "Si", "C", "C", "C", "C", "C", "C", "Si", "Si", "Si", "Si", "Si", "Si", "C", "C", "C", "C", "C", "C", "Si", "Si", "Si", "Si", "Si", "Si", "C", "C", "C", "C", "C", "C", "Si", "Si", "Si", "Si", "Si", "Si", "C", "C", "C", "C", "C", "C", "Si", "Si", "Si", "Si", "Si", "Si", "C", "C", "C", "C", "C", "C", "Si", "Si", "Si", "Si", "Si", "Si", "Pt", "Pt", "Pt", "Pt", "Pt", "Bi", "Bi", "Bi", "Bi", "Pt", "Pt", "Bi", "Bi", "Pt", "Pt", "Bi", "Bi", "Pt", "Pt", "Bi", "Bi", "Pt", "Pt", "Bi", "Bi"], "cartesian_positions_angstrom": [[-0.198, 4.467, -15.813], [-3.281, 7.543, -15.817], [-4.955, 5.927, -14.225], [-1.877, 2.85, -14.226], [-1.413, 6.338, -14.128], [-4.49, 9.415, -14.132], [-3.064, 4.693, -12.22], [0.014, 1.619, -12.221], [-3.058, 10.694, -12.044], [0.02, 7.619, -12.044], [-3.106, 7.701, -12.039], [-0.027, 4.623, -12.04], [-4.566, 4.625, -10.376], [-1.487, 1.547, -10.376], [-1.598, 4.625, -10.372], [-4.678, 7.703, -10.373], [1.54, 4.624, -10.358], [-1.538, 7.702, -10.357], [-4.619, 6.166, -9.265], [-1.54, 3.087, -9.265], [-1.529, 9.243, -9.262], [1.55, 6.164, -9.263], [1.531, 3.081, -9.257], [-1.548, 6.16, -9.257], [-3.076, 9.24, -8.176], [0.002, 6.16, -8.176], [-3.074, 3.079, -8.17], [-6.153, 6.159, -8.17], [-3.083, 6.165, -8.168], [-0.005, 3.087, -8.169], [-3.078, 7.703, -7.083], [-0.002, 1.544, -7.084], [0.001, 7.696, -7.084], [-3.08, 4.621, -7.084], [-3.077, 10.777, -7.083], [0.0, 4.624, -7.082], [-4.618, 7.7, -5.99], [-1.539, 7.699, -5.99], [-1.54, 4.621, -5.99], [1.539, 7.697, -5.99], [1.54, 4.62, -5.99], [-4.617, 4.619, -5.99], [-1.54, 3.08, -4.902], [-1.54, 6.16, -4.901], [-1.54, 9.237, -4.901], [-4.618, 6.159, -4.902], [1.539, 3.08, -4.901], [1.539, 6.158, -4.901], [3.079, 6.157, -3.81], [0.0, 3.079, -3.81], [0.0, 6.157, -3.81], [0.0, 9.236, -3.81], [-3.079, 6.157, -3.81], [-3.079, 9.236, -3.81], [0.0, 1.539, -2.721], [0.0, 4.618, -2.721], [0.0, 7.696, -2.721], [-3.079, 4.618, -2.721], [-3.079, 7.696, -2.721], [-3.079, 10.775, -2.721], [-1.539, 10.775, -1.633], [-4.618, 7.696, -1.633], [1.539, 4.618, -1.633], [1.539, 7.696, -1.633], [-1.539, 4.618, -1.633], [-1.539, 7.696, -1.633], [-4.618, 6.157, -0.544], [1.539, 3.079, -0.544], [1.539, 6.157, -0.544], [-1.539, 3.079, -0.544], [-1.539, 6.157, -0.544], [-1.539, 9.236, -0.544], [0.0, 9.236, 0.544], [-3.079, 6.157, 0.544], [-3.079, 9.236, 0.544], [3.079, 6.157, 0.544], [0.0, 3.079, 0.544], [0.0, 6.157, 0.544], [-3.079, 4.618, 1.633], [-3.079, 7.696, 1.633], [-3.079, 10.775, 1.633], [0.0, 1.539, 1.633], [0.0, 4.618, 1.633], [0.0, 7.696, 1.633], [1.539, 7.696, 2.721], [-1.539, 4.618, 2.721], [-1.539, 7.696, 2.721], [-1.539, 10.775, 2.721], [-4.618, 7.696, 2.721], [1.539, 4.618, 2.721], [-1.539, 3.079, 3.81], [-1.539, 6.157, 3.81], [-1.539, 9.236, 3.81], [-4.618, 6.157, 3.81], [1.539, 3.079, 3.81], [1.539, 6.157, 3.81], [3.079, 6.156, 4.902], [0.0, 3.076, 4.898], [0.0, 6.156, 4.901], [0.0, 9.234, 4.898], [-3.078, 6.155, 4.901], [-3.078, 9.233, 4.899], [0.0, 4.612, 5.986], [0.001, 7.698, 5.988], [-3.078, 4.613, 5.99], [-3.079, 10.77, 5.989], [-3.078, 7.696, 5.991], [0.0, 1.54, 5.991], [-1.54, 1.54, 7.081], [-1.537, 4.61, 7.078], [1.538, 4.609, 7.079], [-4.617, 7.696, 7.082], [-1.539, 10.769, 7.08], [-1.537, 7.698, 7.08], [-1.536, 6.152, 8.156], [1.537, 6.151, 8.157], [-4.616, 6.154, 8.162], [-1.54, 9.235, 8.181], [-4.617, 9.231, 8.183], [-1.538, 3.076, 8.182], [-0.0, 6.145, 9.243], [-3.068, 6.158, 9.246], [3.072, 6.147, 9.246], [-3.079, 3.088, 9.277], [0.002, 3.059, 9.282], [-3.077, 9.236, 9.285], [0.0, 7.681, 10.329], [0.001, 4.613, 10.348], [-3.075, 7.68, 10.351], [-3.08, 4.644, 10.356], [-3.079, 10.789, 10.356], [0.0, 1.503, 10.357], [-1.531, 7.725, 11.432], [1.534, 7.598, 11.442], [1.542, 4.613, 11.452], [-1.542, 4.659, 11.452], [-4.615, 7.456, 11.48], [-4.617, 4.86, 11.493], [-1.59, 3.044, 13.079], [-4.521, 9.16, 13.126], [-1.514, 9.301, 13.14], [-1.454, 6.24, 13.207], [1.39, 6.077, 13.291], [-3.642, 6.998, 14.782], [-2.827, 11.031, 14.982], [-0.175, 4.332, 15.06], [0.135, 7.976, 15.199], [-4.362, 9.135, 16.421], [-1.573, 6.239, 16.512], [-0.036, 1.409, 17.835], [-3.174, 4.494, 17.888], [0.216, 7.829, 18.066], [-2.899, 10.927, 17.986], [0.481, 5.035, 18.426], [-2.624, 8.092, 18.388], [-4.404, 6.334, 19.708], [-1.281, 3.253, 19.687], [-0.005, 7.621, 20.984], [-3.094, 10.696, 20.978], [-2.856, 7.855, 21.431], [0.233, 4.79, 21.415], [-2.548, 5.082, 21.545], [0.53, 2.01, 21.556]]}, "structure_relaxed_in_r2scan": {"lattice_angstrom": [[3.079, 6.157, 0.0], [-6.157, 6.157, 0.0], [2.112, 2.072, 38.562]], "species": ["Pt", "Pt", "Bi", "Bi", "Bi", "Bi", "Pt", "Pt", "Pt", "Pt", "Pt", "Pt", "Si", "Si", "Si", "Si", "Si", "Si", "C", "C", "C", "C", "C", "C", "Si", "Si", "Si", "Si", "Si", "Si", "C", "C", "C", "C", "C", "C", "Si", "Si", "Si", "Si", "Si", "Si", "C", "C", "C", "C", "C", "C", "Si", "Si", "Si", "Si", "Si", "Si", "C", "C", "C", "C", "C", "C", "Si", "Si", "Si", "Si", "Si", "Si", "C", "C", "C", "C", "C", "C", "Si", "Si", "Si", "Si", "Si", "Si", "C", "C", "C", "C", "C", "C", "Si", "Si", "Si", "Si", "Si", "Si", "C", "C", "C", "C", "C", "C", "Si", "Si", "Si", "Si", "Si", "Si", "C", "C", "C", "C", "C", "C", "Si", "Si", "Si", "Si", "Si", "Si", "C", "C", "C", "C", "C", "C", "Si", "Si", "Si", "Si", "Si", "Si", "C", "C", "C", "C", "C", "C", "Si", "Si", "Si", "Si", "Si", "Si", "Pt", "Pt", "Pt", "Pt", "Pt", "Bi", "Bi", "Bi", "Bi", "Pt", "Pt", "Bi", "Bi", "Pt", "Pt", "Bi", "Bi", "Pt", "Pt", "Bi", "Bi", "Pt", "Pt", "Bi", "Bi"], "cartesian_positions_angstrom": [[-0.254, 4.451, -15.719], [-3.338, 7.523, -15.735], [-5.006, 5.937, -14.129], [-1.939, 2.857, -14.128], [-1.429, 6.349, -14.092], [-4.503, 9.418, -14.089], [-3.105, 4.768, -12.253], [-0.025, 1.688, -12.257], [-3.045, 10.628, -12.038], [0.032, 7.556, -12.038], [-3.085, 7.727, -12.035], [-0.008, 4.653, -12.036], [-4.551, 4.616, -10.346], [-1.473, 1.538, -10.348], [-1.625, 4.624, -10.373], [-4.703, 7.701, -10.373], [1.56, 4.622, -10.336], [-1.518, 7.699, -10.333], [-4.617, 6.165, -9.268], [-1.537, 3.086, -9.268], [-1.522, 9.235, -9.252], [1.557, 6.157, -9.254], [1.532, 3.077, -9.26], [-1.546, 6.156, -9.257], [-3.076, 9.236, -8.177], [0.003, 6.157, -8.177], [-3.068, 3.075, -8.166], [-6.147, 6.153, -8.166], [-3.082, 6.166, -8.17], [-0.004, 3.088, -8.171], [-3.077, 7.702, -7.08], [0.001, 1.542, -7.083], [0.004, 7.694, -7.081], [-3.078, 4.62, -7.082], [-3.074, 10.772, -7.08], [0.002, 4.623, -7.08], [-4.617, 7.7, -5.991], [-1.537, 7.697, -5.99], [-1.539, 4.621, -5.991], [1.541, 7.695, -5.99], [1.541, 4.619, -5.991], [-4.615, 4.617, -5.99], [-1.539, 3.079, -4.902], [-1.539, 6.159, -4.9], [-1.538, 9.236, -4.9], [-4.617, 6.158, -4.902], [1.54, 3.08, -4.9], [1.54, 6.157, -4.9], [3.079, 6.157, -3.81], [0.0, 3.079, -3.81], [0.0, 6.157, -3.81], [0.0, 9.236, -3.81], [-3.079, 6.157, -3.81], [-3.079, 9.236, -3.81], [0.0, 1.539, -2.721], [0.0, 4.618, -2.721], [0.0, 7.696, -2.721], [-3.079, 4.618, -2.721], [-3.079, 7.696, -2.721], [-3.079, 10.775, -2.721], [-1.539, 10.775, -1.633], [-4.618, 7.696, -1.633], [1.539, 4.618, -1.633], [1.539, 7.696, -1.633], [-1.539, 4.618, -1.633], [-1.539, 7.696, -1.633], [-4.618, 6.157, -0.544], [1.539, 3.079, -0.544], [1.539, 6.157, -0.544], [-1.539, 3.079, -0.544], [-1.539, 6.157, -0.544], [-1.539, 9.236, -0.544], [0.0, 9.236, 0.544], [-3.079, 6.157, 0.544], [-3.079, 9.236, 0.544], [3.079, 6.157, 0.544], [0.0, 3.079, 0.544], [0.0, 6.157, 0.544], [-3.079, 4.618, 1.633], [-3.079, 7.696, 1.633], [-3.079, 10.775, 1.633], [0.0, 1.539, 1.633], [0.0, 4.618, 1.633], [0.0, 7.696, 1.633], [1.539, 7.696, 2.721], [-1.539, 4.618, 2.721], [-1.539, 7.696, 2.721], [-1.539, 10.775, 2.721], [-4.618, 7.696, 2.721], [1.539, 4.618, 2.721], [-1.539, 3.079, 3.81], [-1.539, 6.157, 3.81], [-1.539, 9.236, 3.81], [-4.618, 6.157, 3.81], [1.539, 3.079, 3.81], [1.539, 6.157, 3.81], [3.079, 6.156, 4.903], [0.0, 3.076, 4.898], [0.0, 6.157, 4.901], [0.0, 9.235, 4.898], [-3.078, 6.156, 4.903], [-3.078, 9.235, 4.9], [0.002, 4.612, 5.987], [0.001, 7.7, 5.988], [-3.078, 4.613, 5.99], [-3.078, 10.771, 5.992], [-3.078, 7.698, 5.993], [0.001, 1.54, 5.992], [-1.541, 1.543, 7.08], [-1.536, 4.609, 7.076], [1.538, 4.608, 7.08], [-4.617, 7.699, 7.084], [-1.538, 10.77, 7.083], [-1.536, 7.701, 7.08], [-1.533, 6.152, 8.149], [1.534, 6.153, 8.153], [-4.614, 6.155, 8.164], [-1.538, 9.235, 8.184], [-4.618, 9.233, 8.187], [-1.537, 3.077, 8.182], [-0.003, 6.148, 9.24], [-3.06, 6.159, 9.238], [3.069, 6.148, 9.234], [-3.075, 3.085, 9.278], [0.0, 3.066, 9.285], [-3.077, 9.236, 9.286], [0.002, 7.677, 10.333], [-0.003, 4.622, 10.361], [-3.07, 7.679, 10.352], [-3.069, 4.646, 10.347], [-3.08, 10.79, 10.345], [-0.002, 1.506, 10.347], [-1.53, 7.7, 11.424], [1.542, 7.58, 11.426], [1.548, 4.654, 11.433], [-1.548, 4.668, 11.455], [-4.621, 7.446, 11.452], [-4.612, 4.858, 11.451], [-1.561, 3.031, 13.074], [-4.508, 9.159, 13.101], [-1.487, 9.316, 13.092], [-1.48, 6.244, 13.249], [1.402, 6.075, 13.312], [-3.711, 7.028, 14.757], [-2.79, 10.948, 14.969], [-0.144, 4.342, 15.026], [0.148, 7.945, 15.148], [-4.362, 9.131, 16.468], [-1.603, 6.268, 16.448], [-0.042, 1.431, 17.897], [-3.192, 4.526, 17.899], [0.242, 7.835, 18.014], [-2.902, 10.956, 17.973], [0.488, 5.033, 18.391], [-2.576, 8.091, 18.384], [-4.409, 6.343, 19.721], [-1.317, 3.262, 19.698], [-0.064, 7.616, 20.965], [-3.164, 10.704, 20.958], [-2.86, 7.858, 21.445], [0.218, 4.793, 21.434], [-2.557, 5.08, 21.501], [0.52, 2.017, 21.518]]}}], "notes_on_the_results": {"notes": ["the search could add or remove atoms at the chemical potentials given, as if from a reservoir, and the interface energy includes what that gained; had the two crystals been their only source, with pure elements left over, the same cells would give 1.06 J/m², or less if those elements reacted in turn"]}, "run_times": ["structure search with the learned potential PET-MAD (163 atoms): 769 s on 16 vCPUs (AMD EPYC).", "r²SCAN relaxation in our DFT code (163 atoms): 143 s on 16 vCPUs (AMD EPYC).", "r²SCAN single point in our DFT code (163 atoms): 455 s on 16 vCPUs (AMD EPYC)."]}